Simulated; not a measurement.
{"formula": "Mo15S19", "space_group": "P6_3/m", "property": "plasma frequency and Fermi velocity", "method": {"name": "r²SCAN", "program": "The DFT code and BoltzTraP2 26.3.1", "known_error": "In our tests on 28 metals, its plasma frequencies missed the measured ones by 13% in the median and were mostly too high, most of all in the magnets Fe and FeSn, at 1.7 and 2.6 times the measured."}, "notes": ["BoltzTraP2 interpolated the bands from 1128 irreducible k-points. The sums over the Fermi surface are at 300 K, without spin–orbit coupling. The plasma frequency is Drude's, unscreened. All electrons are taken to have one mean free path λ, which isn't calculated. Correlations that make electrons heavier are left out.", "These are the figures of the magnetic order that is given, and can change much with that order."], "caution": "The crystal's structure or ground state is in some doubt; see the notes after the results.", "structure": {"cell": {"a": 9.248, "c": 19.111}, "sites": [["Mo", "6h", 0.161, 0.5053, 0.25], ["Mo", "12i", 0.0157, 0.1738, 0.0632], ["Mo", "12i", 0.1733, 0.6814, 0.1302], ["S", "4e", 0, 0, 0.1598], ["S", "4f", "1/3", "2/3", 0.0337], ["S", "6h", 0.0392, 0.6896, 0.25], ["S", "12i", 0.0158, 0.3793, 0.1434], ["S", "12i", 0.0264, 0.3147, 0.5468]], "relaxed_in": "r²SCAN", "starting_structure": "a measured one from the Crystallography Open Database"}, "values": {"plasma_frequency_eV": 0.89, "rms_fermi_velocity_1e5_m_per_s": 1.11, "resistivity_times_mean_free_path_1e-16_ohm_m2": 82.9, "lowest_plasma_frequency_eV": 0.47, "highest_plasma_frequency_eV": 1.04, "resistivity_times_mean_free_path_along_best_axis_1e-16_ohm_m2": 64.4, "resistivity_times_mean_free_path_along_worst_axis_1e-16_ohm_m2": 195, "spin_polarisation_of_current_percent": 12}, "ground_state": {"method": "r²SCAN", "program": "dft", "energy_above_hull_meV_per_atom": 73, "magnetic_order": "ferromagnetic", "kind_of_order_is_decided_in_this_method": false}, "notes_on_the_results": {"notes": ["The plasma frequency is 1.04 eV in the ab plane and 0.47 along c, with a root mean square of 0.89.", "The resistivity times λ is 64.4 × 10⁻¹⁶ Ω m² in the ab plane and 195 along c, with a harmonic mean of 82.9.", "The mean plasma frequency is 0.67 eV for the majority spin and 0.59 eV for the minority spin, which add in squares. In these sums the two spins have 0.18 and 0.34 states per eV and atom, with root-mean-square velocities of 1.42 and 0.91 × 10⁵ m/s. With one relaxation time, the current's spin polarisation is 12%, in favour of the majority spin.", "The remaining notes are on the crystal's structure and ground state.", "The magnetic order is undecided, since the lowest states are too close to rank with confidence. DFT often gives a metal weak moments that the real one lacks, so this one's may not be real."]}, "run_times": {"this_property": ["r²SCAN single point with band energies, 24 runs (68 atoms, 81 k-points, spin-polarised): from 2.2 min (bands at 27 k-points) to 8.9 min (bands at 161 k-points) on 16 vCPUs (AMD EPYC), summing to 2.9 h.", "BoltzTraP2, band interpolation and Boltzmann transport, 6 runs (68 atoms): from 4 s (45 bands, 54 irreducible k-points) to 21 s (45 bands, 1,128 irreducible k-points) on 4 vCPUs, summing to 49 s.", "Together these used 46 vCPU-hours."]}}